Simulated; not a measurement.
{"formula": "PbHgI2", "space_group": "R3m", "property": "refractive index and optical absorption", "method": {"name": "r²SCAN+rVV10 by independent particles, moved to HSE06's gap, without excitons, local fields, phonons or spin–orbit coupling", "program": "dft", "known_error": "In our tests on 54 crystals with direct gaps over 1.2 eV, it missed the refractive index measured below the gap by 3% on average, while Abbe numbers were about a quarter too high, and absorption near the edge was often only half the measured."}, "notes": ["If p, d or f levels of Pb, Hg and I form a band edge, spin–orbit coupling mixes them, which can shrink the spread between polarisations.", "The onsets share the error of HSE06's gap. In our tests on ten halides of Tl or Pb, HSE06 without spin–orbit coupling missed the measured gap by 0.3 eV on average, either way.", "In our tests on five halides of Tl or Pb, HSE06's gap with the coupling was 0.4 to 1.0 eV narrower than the measured one.", "The remaining notes are on the crystal's structure and ground state.", "Without spin–orbit coupling, the gap in r²SCAN+rVV10 of a halide of Tl or Pb is typically about 10% too narrow.", "With spin–orbit coupling a gap in r²SCAN+rVV10 is usually too narrow, so it needn't be nearer the real one than the gap without."], "caution": "Some of these results are doubtful; see the notes after them.", "values": {"refractive_index_at_long_wavelengths": 2.51, "electronic_permittivity": 6.32, "refractive_index_at_589_nm": 2.78, "refractive_index_at_589_nm_by_polarisation": {"across c": 2.73, "along c": 2.88}, "birefringence_at_long_wavelengths": 0.091, "birefringence_at_589_nm": 0.148, "abbe_number": null, "onset_of_direct_absorption_at_1_per_μm_eV": 2.77, "onset_above_band_gap_eV": 0.45, "onset_of_direct_absorption_at_10_per_μm_eV": 3.13, "direct_absorption_at_589_nm_per_μm": 0, "efficiency_of_an_ideal_solar_cell_0.5_μm_thick_by_direct_absorption_percent": 9.4}, "structure": {"cell": {"a": 4.488, "c": 28.693}, "sites": [["Pb", "3a", 0, 0, 0], ["Hg", "3a", 0, 0, 0.1669], ["I", "3a", 0, 0, 0.4004], ["I", "3a", 0, 0, 0.5995]], "relaxed_in": "r²SCAN+rVV10", "starting_structure": "a calculated one from the Alexandria database"}, "ground_state": {"method": "r²SCAN+rVV10", "program": "dft", "energy_above_hull_meV_per_atom": 99, "magnetic_order": "none"}, "notes_on_the_results": {"notes": ["Every transition is moved up by 0.25 eV, which makes the least direct gap 2.32 eV, as in HSE06. That is also its band gap.", "The transition across r²SCAN+rVV10's least direct gap, at Γ, is allowed: its Kane energy 2|p|²/m is 1.17 eV, as a mean over polarisations (0.00 across c and 3.5 along c).", "Direct absorption that is under 1 per μm, but can still matter in a thick piece, begins at the least direct gap of 2.32 eV.", "Some polarisation reaches 1 per μm at 2.41 eV, and at 2.95 eV all of them do, a spread of 0.54 eV. By axis, it is first reached at 2.95 eV across c and 2.41 eV along c.", "Up to 9 eV, the mean ε₂, smoothed by 0.1 eV, has peaks of 15 at 4.4 eV, 3.4 at 6.9 eV and 3.6 at 8.0 eV.", "The mean index rises by 0.2652 from 656 to 486 nm, for an Abbe number of 6.7, which doesn't count, since the crystal absorbs at or near those wavelengths.", "Sunlight (AM1.5G) offers 8.6 mA/cm² above the band gap of 2.32 eV, of which a film 500 nm thick on a mirror, with no reflection at its front, absorbs 5.1. With only the radiative loss of a perfect absorber with that gap, a film's efficiency would be 9.4%.", "Spin–orbit coupling, which is left out, narrows the least direct gap by 0.75 eV, and may move the onsets by as much. The absorption at 589 nm could then be much stronger. A solar cell's efficiency could be far from this one.", "The remaining notes are on the crystal's structure and ground state.", "The crystal's strongest bonds, judged by their lengths, formed layers before its relaxation, and now form a three-dimensional network."]}, "run_times": {"this_property": ["HSE06 single point with band energies (4 atoms, 50 k-points, bands at 2 k-points): 17 s on 16 vCPUs (Intel Xeon).", "r²SCAN+rVV10 single point with independent-particle optics (4 atoms, 100 k-points, 63 bands, k·p interpolation between the k-points): 49 s on 4 vCPUs (Intel Xeon).", "r²SCAN+rVV10 single point with independent-particle optics (4 atoms, 100 k-points, 1 k-point for the optics, 10 empty bands): 32 s on 4 vCPUs (Intel Xeon).", "Together these used 9.9 vCPU-minutes."]}}